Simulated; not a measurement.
{"formula": "Nb14WAu", "space_group": "Cmmm", "property": "optical response and colour of a metal", "method": {"name": "r²SCAN", "program": "dft", "known_error": "In our tests on 21 metals, its reflectance near 633 nm missed the measured one by 4 percentage points in the median, but by 19 to 28 in copper, TiN and AuAl₂, and in an earlier test by 38 in VN."}, "notes": ["The spectrum is that of independent particles, without local fields or spin–orbit coupling. The free electrons' damping isn't calculated, but taken as 0.1 eV. The transitions between bands are smeared by 0.1 eV, and their lifetimes, which would smooth peaks and dips, are left out.", "A reflectance is a flat surface's at normal incidence, and the colour is that of its mirror reflection in daylight. They and ε are means over polarisations. The film is free-standing and has that mean ε, and the sunlight is AM1.5G. The sphere is far smaller than the wavelength, and a value for a range is a mean over photon energy.", "The lowest plasmon is taken as the first energy at which ε₁ rises through zero with an ε₂ under 2, or under 5 if that zero is sharp. The strongest peak of energy loss can lie far higher. Over 8 eV ε₁ often grazes zero, so the plasmon can be many eV wide, and another zero could have counted. Its energy hasn't been tested against measurement."], "structure": {"cell": {"a": 6.592, "b": 9.441, "c": 9.126}, "sites": [["Nb", "2a", 0, 0, 0], ["Nb", "2b", 0.5, 0, 0], ["Nb", "4e", 0.25, 0.25, 0], ["Nb", "4f", 0.25, 0.25, 0.5], ["Nb", "8n", 0, 0.2485, 0.2532], ["Nb", "8o", 0.2599, 0, 0.2501], ["W", "2c", 0.5, 0, 0.5], ["Au", "2d", 0, 0, 0.5]], "relaxed_in": "r²SCAN", "starting_structure": "a calculated one from the Alexandria database"}, "values": {"unscreened_plasma_energy_of_free_electrons_eV": 5.28, "least_unscreened_plasma_energy_over_polarisations_eV": 4.7, "polarisation_of_plasmon_and_onset": "along a", "lowest_plasmon_eV": 11.87, "interband_onset_eV": null, "reflectance_percent": {"450 nm": 55, "550 nm": 61, "633 nm": 65, "650 nm": 65}, "permittivity_at_633_nm": {"ε1": -9.3, "ε2": 25}, "interband_ε2": {"0.5 eV": 143, "0.75 eV": 81, "1 eV": 55, "1.25 eV": 36, "1.5 eV": 29, "2 eV": 24, "3 eV": 19, "5 eV": 17}, "plasmonic_quality_−ε1/ε2_at_633_nm": 0.37, "colour_CIELAB": {"L*": 83, "a*": 1, "b*": 5, "C*": 6}, "sunlight_absorbed_by_an_opaque_piece_percent": 31, "daylight_through_a_10_nm_film_percent": 19, "width_of_hyperbolic_range_eV": 0.0, "absorption_of_a_small_sphere_in_water_um2_per_um3": {"400 to 700 nm": 13, "700 to 1350 nm": 3.4}, "mean_interband_ε2_from_800_to_2500_nm": 62}, "ground_state": {"method": "r²SCAN", "program": "dft", "energy_above_hull_meV_per_atom": 15, "magnetic_order": "none"}, "notes_on_the_results": {"notes": ["The free electrons' plasma energy is 5.28 eV (6.0 along a, 5.0 along b and 4.7 along c). The plasmon is given for light polarised along a, where the crystal conducts best. With the transitions between bands, the lowest plasmon lies at 11.87 eV, where that polarisation's ε₁ rises through zero and ε₂, with the free electrons' part, is 1.9.", "Up to 8 eV, the mean ε₂ of the transitions between bands has a local peak of 20 at 4.6 eV. For light polarised along a, the ε₂ of the transitions between bands is already over 1 at 0.3 eV, the lowest energy that is looked at, so no onset is given. A clear window, in which it stays under 1 just above the plasmon, is looked for only where the plasmon lies under 5 eV.", "At 633 nm, depending on the polarisation, it reflects 66% along a, 62% along b and 66% along c, a contrast of 4 points.", "The absorption of a small sphere of it in water has no strong, clear peak between 0.5 and 5 eV, but rises to 29 μm² per μm³ by 5 eV. The sphere's plasmon needs ε₁ near −3.5 and a small ε₂.", "From 3.71 eV to 4.31 eV, ε₁ is negative for one polarisation and positive for another. But to count as hyperbolic it has to be larger in size than ε₂ in both, and no such range is 0.05 eV wide. Within that stretch it comes nearest at 4.10 eV, where ε is −0.52 + 16i along a, 0.76 + 17i along b and −0.76 + 16i along c."]}, "run_times": {"this_property": ["r²SCAN single point with independent-particle optics (16 atoms, 240 k-points, 120-point k-mesh for the optics, 270 bands, k·p interpolation between the k-points): 1.8 min on 16 vCPUs (AMD EPYC)."]}}